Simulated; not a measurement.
{"formula": "Ra2PuO2(PO4)2", "space_group": "C2/m", "property": "band gap", "method": {"name": "HSE06, without phonons or spin–orbit coupling", "program": "dft", "known_error": "We have no test on such magnets, and in our tests on four magnetic dioxides of actinides HSE06 missed the measured gap by 0.3 eV on average."}, "notes": ["Spin–orbit coupling, which is left out, splits a partly filled f shell, and may change this gap markedly.", "Coordinates of k are in the reciprocal axes of the conventional cell.", "The remaining notes are on the crystal's structure and ground state.", "Nearly all the compounds of Ra from which the hull is built are copies of like elements' compounds, so a missing competing phase is likelier than usual.", "A partly filled 5f shell has several states in r²SCAN, and a calculation can end in one that is up to 0.1 eV per atom above the lowest, with another gap and another ranking of the magnetic orders.", "r²SCAN puts the filled 5f levels of plutonium too high and the empty ones too low, so the real gap may be much wider than r²SCAN's, as it was by 1.5 to 2 eV in our tests of three dioxides.", "r²SCAN can choose the wrong magnetic order, or give one to a crystal that really has none."], "caution": "The crystal's structure or ground state is in some doubt; see the notes after the results.", "values": {"band_gap_eV": 3.05, "gap_type": "direct", "valence_top_at": "zone-boundary point k = (0.5, 0.5, −0.5)", "conduction_bottom_at": "zone-boundary point k = (0.5, 0.5, −0.5)", "least_direct_gap_eV": 3.05, "band_gap_with_spin_orbit_eV": null}, "structure": {"cell": {"a": 12.747, "b": 5.532, "c": 7.167, "beta": 102.33}, "sites": [["Ra", "4i", 0.335, 0, 0.2926], ["Pu", "2a", 0, 0, 0], ["P", "4i", 0.3557, 0, 0.781], ["O", "4i", 0.0234, 0, 0.7676], ["O", "4i", 0.2464, 0, 0.6435], ["O", "4i", 0.4476, 0, 0.6774], ["O", "8j", 0.1365, 0.2761, 0.0825]], "relaxed_in": "r²SCAN", "starting_structure": "a guess, made by putting other elements into another crystal's structure, with its cell estimated from like compounds, by learned potentials and a fit to DFT's volumes"}, "ground_state": {"method": "r²SCAN", "program": "dft", "energy_above_hull_meV_per_atom": 0, "band_gap_eV": 1.64, "band_gap_with_spin_orbit_eV": 1.45, "magnetic_order": "ferromagnetic", "kind_of_order_is_decided_in_this_method": false}, "notes_on_the_results": {"notes": ["Both edges belong to the majority spin.", "The valence bands are as high at Γ, to within 0.01 eV.", "HSE06 with spin–orbit coupling isn't set up here for magnets. The change that the coupling makes in r²SCAN would leave a gap of 2.86 eV, but what it does to this partly filled shell there needn't hold in HSE06.", "The remaining notes are on the crystal's structure and ground state.", "The ground state's moments on plutonium are the spins alone, without the orbital moments that spin–orbit coupling brings. The real moments on plutonium, and their order, may be quite different, or they may vanish.", "The magnetic order is undecided, since the lowest states are too close to rank with confidence."]}, "run_times": {"this_property": ["HSE06 single point with band energies, 2 runs (15 atoms, 36 k-points, bands at 7 k-points, spin-polarised): 7.4 to 7.9 min each on 32 vCPUs (Intel Xeon).", "PBEsol+U single point, 2 runs (15 atoms, 15 k-points, spin-polarised): 10 to 13 s each on 4 vCPUs (Intel Xeon).", "PBEsol+U search for the lowest filling of the orbitals (15 atoms, 15 k-points, spin-polarised, light settings): 38 s on 4 vCPUs (Intel Xeon).", "Together these used 8.2 vCPU-hours."]}}